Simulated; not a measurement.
{"formula": "SnGeO4", "space_group": "Cmmm", "property": "Mössbauer parameters", "of": {"nucleus": "119Sn"}, "method": {"name": "r²SCAN", "program": "dft", "known_error": "In our tests its isomer shifts missed 27 measured ones by 0.12 mm/s on average, and its splittings were typically a quarter off, and too large for tin(II)."}, "notes": ["The parameters are for atoms at rest. Velocities are for the γ ray of 23.87 keV. The splitting has the sign of eQVzz, for the excited level's tabulated quadrupole moment Q of −132 mb (Stone, IAEA, INDC(NDS)-0833, 2021).", "The isomer shift is against CaSnO₃ or SnO₂, from the density at the nucleus by a straight line that is fitted to the measured shifts of 27 sites. How well it ranks similar crystals hasn't been tested.", "Spin–orbit coupling is left out, which can move the gradients at and beside Sn. In our tests it moved some heavy elements' by next to nothing, and Bi's in Bi₂Se₃ by over half.", "The remaining notes are on the crystal's structure and ground state.", "The gap of an oxide of Zn, Cd, In or tetravalent Sn in r²SCAN is often half the real one."], "values": {"sites": {"Sn": {"isomer_shift_mm_per_s": 0.03, "quadrupole_splitting_mm_per_s": 0.25, "Vzz_1e21_V_per_m2": -2.91, "asymmetry": 0.51, "Vzz_axis": "along c"}}}, "structure": {"cell": {"a": 6.428, "b": 6.545, "c": 3.043}, "sites": [["Sn", "2a", 0, 0, 0], ["Ge", "2c", 0.5, 0, 0.5], ["O", "4h", 0.2084, 0, 0.5], ["O", "4i", 0, 0.3166, 0]], "relaxed_in": "r²SCAN", "starting_structure": "a calculated one from the Open Quantum Materials Database"}, "ground_state": {"method": "r²SCAN", "program": "dft", "energy_above_hull_meV_per_atom": 51, "magnetic_order": "none"}, "notes_on_the_results": {"notes": ["By Löwdin's projections, Sn's valence shell holds 0.79 s and 1.43 p electrons, of which the p orbital along the axis of Vzz holds 0.47 electrons, and the two across it 0.48 each on average. These counts move charge from anions to cations, so they compare only between sites with like neighbours, and to about 0.03 electron. In our tests an imbalance of under 0.2 electron followed the gradient poorly. In a few test crystals an s electron was worth about +3.6 mm/s of shift, and a p electron −0.4."]}, "run_times": {"this_property": ["r²SCAN single point with electric field gradients (6 atoms, 576 k-points): 6 s on 4 vCPUs (AMD EPYC).", "r²SCAN single point (6 atoms, 576 k-points): 9 s on 4 vCPUs (AMD EPYC).", "Together these used 60 vCPU-seconds."]}}